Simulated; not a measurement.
{"formula": "GaTeCl", "space_group": "Pnnm", "property": "refractive index and optical absorption", "method": {"name": "r²SCAN+rVV10 by independent particles, moved to HSE06's gap, without excitons, local fields, phonons or spin–orbit coupling", "program": "dft", "known_error": "In our tests on 54 crystals with direct gaps over 1.2 eV, it missed the refractive index measured below the gap by 3% on average, while Abbe numbers were about a quarter too high, and absorption near the edge was often only half the measured."}, "notes": ["Local fields would lower the index and the absorption most for light polarised perpendicular to its layers. In our tests on four layered semiconductors, that index less the one within the layers was 0.2 to 0.6 too high, so a large birefringence may be half the real one, and a small one many times too small or of the wrong sign. If p, d or f levels of Te form a band edge, spin–orbit coupling mixes them, which can shrink the spread between polarisations.", "The onsets share the error of HSE06's gap. In our tests on 150 semiconductors to which it gave 1 to 4 eV, HSE06 missed the measured gap by 0.3 eV on average, and was up to about 1 eV too narrow in ionic ones.", "The remaining notes are on the crystal's structure and ground state.", "The gap in r²SCAN+rVV10 is typically 20 to 30% too narrow, by our tests.", "With spin–orbit coupling a gap in r²SCAN+rVV10 is usually too narrow, so it needn't be nearer the real one than the gap without."], "caution": "Some of these results are doubtful; see the notes after them.", "structure": {"cell": {"a": 5.847, "b": 14.401, "c": 4.086}, "sites": [["Ga", "4g", 0.0168, 0.1875, 0], ["Te", "4g", 0.2417, 0.3455, 0], ["Cl", "4g", 0.2622, 0.0727, 0]], "relaxed_in": "r²SCAN+rVV10", "starting_structure": "a measured one from the Crystallography Open Database"}, "values": {"refractive_index_at_long_wavelengths": 2.43, "electronic_permittivity": 5.88, "refractive_index_at_589_nm": 2.6, "refractive_index_at_589_nm_by_polarisation": {"along a": 2.58, "along b": 2.42, "along c": 2.8}, "birefringence_at_long_wavelengths": 0.264, "birefringence_at_589_nm": 0.381, "abbe_number": 10, "onset_of_direct_absorption_at_1_per_μm_eV": 3.18, "onset_above_band_gap_eV": 0.15, "onset_of_direct_absorption_at_10_per_μm_eV": 3.59, "direct_absorption_at_589_nm_per_μm": 0, "efficiency_of_an_ideal_solar_cell_0.5_μm_thick_by_direct_absorption_percent": 2.8}, "ground_state": {"method": "r²SCAN+rVV10", "program": "dft", "energy_above_hull_meV_per_atom": 0, "magnetic_order": "none"}, "notes_on_the_results": {"notes": ["Every transition is moved up by 0.47 eV, which makes the least direct gap 3.16 eV, as in HSE06. The band gap in HSE06 is 3.03 eV, and without phonons nothing is absorbed between the two.", "The transition across r²SCAN+rVV10's least direct gap, at Γ, is allowed: its Kane energy 2|p|²/m is 6.39 eV, as a mean over polarisations (0.00 along a, 0.00 along b and 19 along c). That is summed over the 2 transitions within about 0.03 eV of the lowest.", "Some polarisation reaches 1 per μm at 3.16 eV, and at 3.37 eV all of them do, a spread of 0.21 eV. By axis, it is first reached at 3.29 eV along a, 3.37 eV along b and 3.16 eV along c.", "Up to 10 eV, the mean ε₂, smoothed, has peaks of 10 at 4.3 eV and 10 at 6.0 eV.", "Sunlight (AM1.5G) offers 1.7 mA/cm² above the band gap of 3.03 eV, of which a film 500 nm thick on a mirror, with no reflection at its front, absorbs 1.1 by direct transitions. With only the radiative loss of a perfect absorber with that gap, a film's efficiency would be 2.8%.", "Spin–orbit coupling, which is left out, narrows the least direct gap by 0.27 eV, and may move the onsets by as much.", "The remaining notes are on the crystal's structure and ground state.", "Learned potentials relaxed some other structures of this formula and put them higher, and DFT didn't calculate them, so one may still be lower."]}, "run_times": {"this_property": ["HSE06 single point with band energies (12 atoms, 24 k-points, bands at 6 k-points): 27 s on 16 vCPUs (AMD EPYC).", "r²SCAN+rVV10 single point with independent-particle optics, 2 runs (12 atoms, 48 k-points): 27 s (1 k-point for the optics, 27 empty bands) and 6.0 min (62 empty bands) on 4 vCPUs (AMD EPYC).", "Together these used 33 vCPU-minutes."]}}